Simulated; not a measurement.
{"formula": "La3BiO3", "space_group": "C2/m", "property": "lattice thermal conductivity", "of": {"temperature_K": 600}, "method": {"name": "the phonons' Boltzmann equation with three-phonon, four-phonon and isotope scattering, and wave-like tunnelling between branches, on forces from r²SCAN", "program": "The DFT code, phono3py 4.13 and FourPhonon 1.3, with our own scripts for the force constants", "known_error": "In our test of r²SCAN near 300 K on 7 crystals with such strongly damped phonons, it was typically a factor of 1.4 from the measured value, and mostly too low."}, "notes": ["The crystal is taken as perfectly ordered, and any mixing of its elements on one kind of site, as in a solid solution, would usually lower the conductivity, and greatly if their masses differ widely.", "The conductivity is a mean over directions, for the perfect lattice as it is at 0 K, whether or not that survives to this temperature.", "The force constants were fitted to the forces in 100 randomly displaced supercells, with Born charges found by perturbation theory with r²SCAN.", "The strongest bonds set the cubic forces' share, which says little of a loosely held atom.", "The carriers' medians are weighted by the heat that each mode carries, and that of the free path needn't be the product of the other two. These medians follow whichever modes still carry the heat, so more scattering can raise them.", "Branches are counted from the lowest at each wavevector.", "The phonons' mesh has 650 wavevectors, and a listed mode's share of the heat is that of all its equivalent wavevectors together. The modes nearest Γ also stand for the longer waves that the mesh misses, so their shares, and those of the lowest frequencies, depend on the mesh.", "Tunnelling between branches is in the conductivity, and is left out of the shares of the heat and of the medians.", "The grains' walls are taken to scatter every phonon. The values by axis within one grain have the bulk crystal's tunnelling.", "An element's sites are numbered in the order in which the structure lists them.", "Wavevectors q are in the reciprocal axes of the conventional cell.", "The vibrations are calculated without spin–orbit coupling, which can shift them with such heavy atoms.", "The remaining notes are on the crystal's structure and ground state.", "With spin–orbit coupling a gap in r²SCAN is usually too narrow, so it needn't be nearer the real one than the gap without."], "caution": "Some of these results are doubtful; see the notes after them.", "structure": {"cell": {"a": 13.943, "b": 4.163, "c": 12.409, "beta": 118.79}, "sites": [["La", "4i", 0.1207, 0, 0.4427], ["La", "4i", 0.1285, 0, 0.9021], ["La", "4i", 0.3492, 0, 0.7954], ["Bi", "4i", 0.3768, 0, 0.3171], ["O", "4i", 0.0631, 0, 0.2009], ["O", "4i", 0.3105, 0, 0.5898], ["O", "4i", 0.341, 0, 0.9888]], "relaxed_in": "r²SCAN", "starting_structure": "a guess, made by putting other elements into another crystal's structure, and relaxing or resizing it with learned potentials"}, "values": {"conductivity_W_per_m_K": 1.2, "conductivity_by_axis_W_per_m_K": {"a": 1.0, "b": 1.7, "c": 0.95}, "isotopically_pure_conductivity_W_per_m_K": 1.2, "conductivity_in_100_nm_grains_W_per_m_K": 1.0, "conductivity_by_axis_within_one_100_nm_grain_W_per_m_K": {"a": 0.87, "b": 1.4, "c": 0.8}, "frequency_below_which_heat_is_carried_in_100_nm_grains_cm-1": {"50%": 45, "90%": 151}, "percent_of_heat_by_the_lowest_three_branches_in_100_nm_grains": 60, "lattice_thermal_diffusivity_mm2_per_s": 0.69, "isochoric_heat_capacity_MJ_per_m3_K": 1.79, "heat_carriers": {"median_free_path_nm": 13, "median_speed_km_per_s": 2.0, "median_lifetime_ps": 6.1, "percent_of_heat_capacity_that_carries_half_the_heat": 0.82}, "frequency_below_which_heat_is_carried_cm-1": {"50%": 38, "90%": 131}, "percent_of_heat_by_frequency_cm-1": {"0 to 50": 63, "50 to 100": 24, "100 to 150": 5, "150 to 200": 2, "200 to 250": 1, "250 to 300": 0, "over 300": 5}, "percent_of_heat_by_branch": {"1": 22, "2": 24, "3": 21, "4": 6, "5": 4, "6": 1, "7 to 42": 22}, "modes_that_carry_the_most_heat": [{"branch": 3, "at": "q = (0, 1/13, 0)", "equivalent_wavevectors": 2, "frequency_cm-1": 29, "speed_km_per_s": 4.5, "lifetime_ps": 19, "percent_of_heat": 3.3}, {"branch": 3, "at": "q = (1/5, 1/13, 0)", "equivalent_wavevectors": 4, "frequency_cm-1": 36, "speed_km_per_s": 4.2, "lifetime_ps": 12, "percent_of_heat": 2.8}, {"branch": 3, "at": "q = (1/5, 0, −1/5)", "equivalent_wavevectors": 2, "frequency_cm-1": 24, "speed_km_per_s": 4.0, "lifetime_ps": 20, "percent_of_heat": 2.5}, {"branch": 1, "at": "q = (1/5, 1/13, −1/5)", "equivalent_wavevectors": 4, "frequency_cm-1": 18, "speed_km_per_s": 2.1, "lifetime_ps": 41, "percent_of_heat": 2.4}, {"branch": 3, "at": "q = (1/5, 1/13, −1/5)", "equivalent_wavevectors": 4, "frequency_cm-1": 37, "speed_km_per_s": 4.1, "lifetime_ps": 8.5, "percent_of_heat": 2.0}, {"branch": 2, "at": "q = (0, 1/13, 0)", "equivalent_wavevectors": 2, "frequency_cm-1": 15, "speed_km_per_s": 2.4, "lifetime_ps": 36, "percent_of_heat": 1.8}, {"branch": 3, "at": "q = (1/5, 0, 0)", "equivalent_wavevectors": 2, "frequency_cm-1": 22, "speed_km_per_s": 4.0, "lifetime_ps": 16, "percent_of_heat": 1.7}, {"branch": 3, "at": "q = (0, 1/13, 1/5)", "equivalent_wavevectors": 4, "frequency_cm-1": 38, "speed_km_per_s": 3.9, "lifetime_ps": 7.8, "percent_of_heat": 1.6}], "heat_capacity_weighted_anharmonic_linewidth_percent_of_frequency": 7.9, "cubic_forces_at_classical_thermal_displacements_percent_of_harmonic": 23, "four_phonon_percent_of_heat_carrying_phonons_scattering": 12, "tunnelling_percent_of_conductivity": 23}, "ground_state": {"method": "r²SCAN", "program": "dft", "energy_above_hull_meV_per_atom": 0, "magnetic_order": "none"}, "notes_on_the_results": {"notes": ["The conductivity would be 11% higher without four-phonon scattering, and unchanged in the relaxation-time approximation.", "Our own correction for the longest sound waves, which phono3py's mesh samples poorly, gives 10% of the conductivity.", "Tunnelling isn't calculated again for the mean values without four-phonon scattering, with one isotope of each element and in grains, but is held at 0.29 W/(m K).", "By the fitted force constants, the lowest optical mode at Γ is 45 cm⁻¹, moving the atoms mostly along a, with 57% of its kinetic energy on La (33% on La3 and 22% on La2) and 40% on Bi; and the lowest mode of the waves that double the cell, at q = (0, 0, 1/2), is 28 cm⁻¹, moving the atoms mostly along a, with 51% of its kinetic energy on La (25% on La1 and 19% on La3) and 44% on Bi. Under 40 cm⁻¹ the fit can be off by tens of cm⁻¹, and can hide a weak instability.", "At 600 K its phonons are strongly damped. Heat then also shifts their frequencies, which is left out, and can change the value by a third or more.", "A separate calculation of its harmonic spectrum, by frozen waves, found no imaginary mode at its own wavevectors.", "The remaining notes are on the crystal's structure and ground state.", "At its size, the gap in r²SCAN is typically 20 to 40% too narrow, by our tests, and can be under half the real one."]}, "run_times": {"this_property": ["Drawing of randomly displaced supercells: 2 s on 4 vCPUs (AMD EPYC).", "r²SCAN single point, 104 runs: from 8 s (42 atoms, 2×2×2 k-mesh) to 62 s (70 atoms, 16 k-points) on 16 vCPUs, summing to 42 min.", "r²SCAN DFPT permittivity and Born charges with their ground state (14 atoms, 80 k-points, 405-point k-mesh for the density and further k-points of its own for the field's response): 4.6 min on 16 vCPUs (AMD EPYC).", "phono3py and FourPhonon, phonon Boltzmann transport with three-phonon scattering and randomly sampled four-phonon processes, after a fit of force constants to given forces (14 atoms, 650 three-phonon q-points): 6.3 min on 16 vCPUs (AMD EPYC).", "Together these used 14 vCPU-hours."]}}